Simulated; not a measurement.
{"material": "amorphous Si₅₄Al₂₆Y₁₄B₆ oxynitride with 45% N", "nominal_atomic_percent": {"Al": 10.63, "B": 2.45, "N": 26.59, "O": 32.5, "Si": 22.09, "Y": 5.73}, "how_its_cells_were_made": "The learned potential PET-MAD-S 1.6 cooled 6 melts of about 101 atoms (starting temperature 4000 to 4400 K) at 110 to 120 K/ps, with its pressure corrected to DFT's, to 45% of their starting temperature, and then to 300 K in a few ps. VASP, in r²SCAN+rVV10 without spin, then relaxed each glass's atoms and volume at 0 K. Springs kept the hot anions from pairing. So fast a quench leaves more disorder than a real glass has, and the composition may really crystallise or unmix.", "cell": "Number 1 of 6. One cell's values scatter about the glass's.", "atoms_in_the_cell": {"Al": 10, "B": 2, "N": 26, "O": 32, "Si": 22, "Y": 6}, "structure": {"method": "A learned potential's quench, last relaxed in r²SCAN+rVV10 by our DFT code.", "cubic_cell_side_angstrom": 10.351, "positions_angstrom": {"Al": [[9.34, 6.65, 6.41], [9.0, 2.49, 1.05], [7.62, 1.79, 8.96], [3.61, 8.03, 8.45], [5.63, 2.99, 7.23], [5.74, 6.7, 3.11], [3.86, 5.62, 0.73], [3.16, 4.15, 6.31], [5.51, 3.26, 4.33], [3.01, 1.47, 5.11]], "B": [[7.68, 1.48, 3.17], [4.65, 5.42, 8.43]], "N": [[6.1, 9.68, 5.56], [9.84, 6.1, 1.6], [6.98, 3.39, 8.49], [10.0, 0.05, 5.25], [10.35, 9.55, 2.49], [0.45, 6.08, 9.16], [10.11, 3.74, 0.24], [6.52, 8.81, 7.84], [3.55, 3.4, 3.17], [1.62, 1.39, 3.68], [1.99, 3.59, 9.06], [3.94, 6.49, 2.44], [9.15, 1.72, 2.87], [8.06, 0.74, 7.39], [2.1, 5.07, 0.99], [8.01, 5.56, 9.98], [8.15, 5.54, 7.11], [6.91, 0.36, 2.85], [5.34, 1.18, 7.64], [3.59, 6.16, 9.2], [4.05, 8.01, 6.67], [2.99, 5.44, 4.98], [1.38, 6.73, 3.35], [6.07, 8.47, 3.19], [1.43, 7.97, 5.71], [9.78, 8.21, 7.5]], "O": [[7.05, 2.49, 3.92], [7.69, 8.74, 0.98], [4.04, 9.62, 9.04], [3.95, 1.53, 9.99], [6.56, 0.55, 9.8], [0.8, 4.09, 3.11], [9.37, 2.64, 5.82], [0.26, 1.36, 7.67], [2.29, 8.54, 1.51], [6.16, 6.82, 5.66], [3.27, 8.64, 4.04], [6.37, 4.02, 5.85], [7.04, 6.26, 2.03], [5.41, 4.99, 3.76], [5.9, 5.91, 8.44], [4.38, 4.29, 7.67], [10.28, 8.54, 10.2], [1.86, 2.44, 1.33], [1.91, 8.43, 8.56], [4.4, 2.72, 5.64], [7.98, 5.6, 4.42], [9.2, 7.84, 5.06], [5.04, 9.72, 1.11], [0.16, 5.52, 5.57], [2.73, 0.01, 6.13], [2.06, 2.76, 6.18], [7.72, 3.67, 1.58], [4.39, 0.67, 3.85], [5.42, 4.82, 0.63], [2.01, 5.29, 7.22], [1.55, 0.18, 0.22], [8.84, 1.32, 10.13]], "Si": [[0.84, 9.33, 1.05], [0.47, 7.78, 8.79], [1.44, 3.61, 0.27], [0.95, 5.56, 2.2], [0.04, 0.56, 3.52], [7.32, 5.03, 8.52], [2.71, 7.68, 2.84], [5.03, 0.57, 9.24], [10.26, 8.81, 5.86], [1.53, 6.33, 5.06], [2.93, 8.79, 5.68], [6.46, 9.41, 1.78], [6.51, 0.04, 7.04], [3.76, 5.05, 3.54], [9.46, 1.14, 6.5], [2.04, 5.31, 8.84], [1.96, 2.87, 2.93], [9.66, 5.4, 0.06], [7.0, 5.01, 0.98], [5.72, 10.02, 3.97], [7.09, 5.48, 5.76], [5.73, 8.2, 6.46]], "Y": [[9.03, 3.78, 3.99], [8.76, 7.69, 2.8], [0.36, 3.65, 7.28], [3.4, 0.61, 1.6], [8.18, 9.32, 9.27], [2.24, 0.81, 8.52]]}}, "density": {"method": "The volume that VASP's r²SCAN+rVV10 gave after the learned potential's quench.", "known_error": "It was 4% from the measured density (root mean square) in 45 oxide glasses and dense films.", "g_per_cm3": 3.47}, "thermal_conductivity": {"method": "Calculated by the harmonic theory of Allen and Feldman, in r²SCAN+rVV10 without spin, by our plane-wave PAW DFT code. That relaxed the cell's atoms again at its volume, to 0.003 eV/Å, and found its force constants by perturbation theory, at 500 eV and Γ. They were interpolated to 4×4×4 wavevectors, with the long-ranged forces of the Born charges. A mode's diffusivity sums its couplings to the others by the heat flux, and we gave that sum's delta function a Gaussian's standard deviation of 1.6 meV, which is four spacings of the lower half of the modes. The modes have Bose–Einstein statistics, and the structure is frozen at every temperature. Anharmonicity, the long free paths of sound waves, any electrons' heat and a film's interfaces are left out.", "known_error": "It usually reads low, and it failed its check on films. For about 55 bulk oxide glasses at room temperature, it gave a median 0.8 of the measured value, and 0.65 to 1.1 for eight in ten. About a quarter of those were measured as diffusivities, which we multiplied by our own heat capacities. For 19 oxide and nitride films the median was 0.8 too, but that range was 0.5 to 1.6, and it predicted the changes between one laboratory's films no better than assuming none. In–Zn and In–Ga–Zn oxides read 0.45 to 0.75, and no oxide of Hf or Zr could be checked. Other temperatures are nearly unchecked, and the cold values can be much lower still, as Si₃N₄'s was at 100 K.", "at_300_k_w_per_m_k": 1.09, "along_x_y_and_z_at_300_k_w_per_m_k": [1.09, 1.06, 1.11], "by_temperature_w_per_m_k": {"100 K": 0.437, "150 K": 0.675, "200 K": 0.855, "250 K": 0.987, "300 K": 1.09, "400 K": 1.22, "500 K": 1.3, "600 K": 1.35}}, "dielectric_response": {"method": "Perturbation theory in r²SCAN+rVV10 by our DFT code, on a shifted 2×2×2 mesh, with the ions' part from the harmonic modes at Γ. One soft mode can dominate that part in a cell.", "known_error": "These weren't themselves checked against measurements. In 356 oxide cells both constants were a median 2% above those of a method in VASP, whose static constant erred by about 25% against measured oxides. That one was 1.6 to 1.8 times too high for five of nine films with much La or Zr, and only 0.4 to 0.6 of the four highest measured constants, those of Nb₂O₅, SrTa₂O₆, LaLuO₃ and a bismuth borate.", "electronic_dielectric_constant": 3.59, "static_dielectric_constant": 12.2, "mean_born_charges_e": {"Al": 2.87, "B": 2.2, "N": -2.34, "O": -2.04, "Si": 3.19, "Y": 3.84}}, "run_times": ["r²SCAN+rVV10 relaxation, perturbation theory with a field and Allen–Feldman sums in our DFT code (98 atoms): 364 s on 16 vCPUs (AMD EPYC)."]}